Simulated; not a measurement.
{"what": "Modifying a surface, as before an etch: added HF, on α-quartz SiO₂(0001) with 9.7 F per nm²", "coverage": "6 HF molecules in the cell, which is 4.2 per nm², or 6/7 for each (1×1) cell of the unreconstructed face", "series": "The coverage changes, through 1, 2, 4, 6 and 8 in the cell.", "method": "Plane-wave PAW DFT in our DFT code, with a smooth cutoff centred on 570 eV, a Γ-centred 2×2 mesh, a dipole correction, and Gaussian smearing of 0.02 eV, extrapolated to zero. Slabs and gases were relaxed in r²SCAN+rVV10. RPBE, rev-vdW-DF2 and HSE06 are single points on the r²SCAN+rVV10 structures and lattice, and of those only rev-vdW-DF2 has dispersion. The cell keeps the untreated lattice, so a modified layer can be strained. Energies have no zero-point, thermal or spin–orbit terms, and none is a barrier. Each slab's energy had a search for lower electronic states, spin-polarised ones included (a lighter one in HSE06). Each gas is the lowest of a few shapes, in each functional's own lowest spin, which needn't be the measured ground state.", "starting_surface": "F₁₄H₁₄O₇₀Si₃₅, over 143.6 Å². The slab was cut from the bulk crystal, with five planes of Si. Its lowest layers are held at the bulk's places, and their cut bonds are capped with OH. Its top was annealed with the learned potential PET-MAD-S 1.6, and r²SCAN+rVV10 then chose among several forms. Its highest filled level lies at its back.", "search": "Basin hopping with short anneals, on the learned potentials PET-MAD-XS and PET-MAD-S (1.6), which have no spin, tried 8,138 structures, with the added atoms on the surface, in its bonds and beneath it. From the lowest, 400 more were tried on another learned potential. The lowest structures at a neighbouring coverage (after a further search) were also tried here, first on a learned potential. The surface's own atoms could move, but none was added or lost. A structure didn't count if a molecule had come off (but for a hydride that hydrogen bonds hold), if two like added atoms had bonded, if one lay among the held atoms, or if it stood over 6 Å above the starting top. DFT calculated 21 of them and relaxed 21, with PET-MAD-S choosing the optimiser's steps. The lowest in this cell needn't be the real surface's form, nor one that it can reach.", "known_errors": "This surface's values haven't been checked against measurements. On elemental metals, r²SCAN+rVV10 overbound 14 measured adatoms by a mean 12% of their bonds (0.41 eV), and RPBE erred by 5%. Against nine measured enthalpies of reactions among main-group gases, the bare electronic energies were off by a mean 2% (0.16 eV) in r²SCAN+rVV10, 8% in RPBE, 5% in rev-vdW-DF2 and 2% in HSE06. Against four of tungsten's fluorides, which also lack spin–orbit coupling, r²SCAN+rVV10 overbound by a mean 7% (0.9 eV). Removal energies haven't been checked against measurements, and aren't etch rates. They can jump by several eV between coverages, with how well the hole heals. Of about 1,600 whose remaining atoms another calculation also reached, a fifth were over 10% lower with the rest in its lowest known form. RPBE's removal energies can be far below the others'. In one test each on Si, TiN and HfO₂, relaxing the slabs in RPBE at its own volume raised them by 1, 5 and 19% (up to 0.65 eV), which closed under a fifth of that difference. A second search, twice as hard and from another seed, ended over 0.05 eV a cell above or below the first in 3 of 78 plain overlayers, and in 33 of 76 rebuilt layers. Those 33 differed by a median 3% of the mean reaction energy (0.04 eV), and four by over 10%. On the same structures and one k-point, VASP differed from our DFT code by a mean 0.7% in both 173 reaction energies (0.01 eV) and 100 removal energies (0.03 eV). Lower structures can still have been missed. A rebuilt layer's shift of levels depends on the structure that its search ended in, which all the methods share. In 76 such layers a second search moved it by a mean 22% (0.24 eV) in r²SCAN+rVV10, and by up to 2 eV, with a change of sign. It moved 78 plain overlayers' shifts by a mean 4%, and seven of those by 0.05 to 0.5 eV.", "lowest_structure_in_r²SCAN+rVV10": "Back bonds broken in the cell: 3. Added atoms that lie beneath a neighbour, other than H on N, O or a halogen: 0. Atoms other than H, N, O, S and halogens that lie over 1.2 Å from the starting places that they best match: 2 Si (up to 1.3 Å). Still whole: 3 of the 6 HF. Formed, and still on the surface: 1 H₂O.", "reaction_energies_eV (negative is downhill)": [{"reaction": "HF(g) → HF(surface, split or whole)", "mean_from_the_starting_surface": {"r²SCAN+rVV10": -0.6, "RPBE": -0.34, "rev-vdW-DF2": -0.53, "HSE06": -0.46}, "methods_on_its_sign": "they agree", "mean_from_4_to_6_in_the_cell": {"r²SCAN+rVV10": -0.6, "RPBE": -0.37, "rev-vdW-DF2": -0.57, "HSE06": -0.5}}], "taking_off_an_atom": {"about": "The energy to take one atom of the surface into the gas, alone or with ligands from within 5 Å. PET-MAD-S ranked up to 12 unlike atoms that have enough within that reach, mostly with only their own and the nearest others, and DFT relaxed what the easiest of those left behind. That had no further search, so each value is an upper bound on its reaction's energy in this cell. A lone atom was taken from a modified site. Bonds and moves are net changes, since a like atom can drop into the hole. Only these products were tried.", "from_this_surface": [{"leaves_as": "SiF₄(g)", "its_unpaired_electrons_in_r²SCAN+rVV10": 0, "energy_eV": {"r²SCAN+rVV10": 0.67, "RPBE": 0.17, "rev-vdW-DF2": 0.59, "HSE06": 0.37}, "methods_on_the_sign": "they agree", "bonds_cut": {"Si–O": 2, "Si–F": 2, "F–H": 2}, "net_bonds_gained_by_the_rest": {"Si–O": 1, "O–H": 1, "F–H": 1}, "its_ligands": "It had 2 of its 4 ligands, but by the net change it left 1 of those behind, and took 3 from other atoms.", "atoms_tried": 7, "largest_move_of_the_rest_Å": 5.54}, {"leaves_as": "H₂O(g)", "its_unpaired_electrons_in_r²SCAN+rVV10": 0, "energy_eV": {"r²SCAN+rVV10": 0.73, "RPBE": 0.46, "rev-vdW-DF2": 0.7, "HSE06": 0.63}, "methods_on_the_sign": "they agree", "its_ligands": "It had 2 of its 2 ligands already.", "atoms_tried": 3, "largest_move_of_the_rest_Å": 2.03}]}, "the_modified_layer": {"about": "All in r²SCAN+rVV10, as means over each group. For the surface's own atoms, two numbers are the values before and after the modification. Bonds are judged by distance. A back bond joins two of the starting surface's atoms, other than H and terminal groups, and counts as broken once it's 25% longer or another atom has gone into it. ICOHP (more negative for a stronger covalent bond, and not a bond energy) and the bond order ICOBI come from our DFT code's own, still provisional projection, and compare only between bonds of the same elements. Bader's charges are left out where their basins are in doubt. Löwdin's depend on the projection, and show only trends.", "added_atoms": [{"atoms": "3 F, bonded to 1 Si", "height_over_those_Å": 0.71, "Bader_charge_e": -0.86, "Löwdin_charge_e": -0.46, "F–Si": {"length_Å": 1.57, "ICOHP_eV": -9.19, "ICOBI": 0.68}}, {"atoms": "3 F, bonded to 1 H", "height_over_those_Å": -0.03, "Bader_charge_e": -0.77, "Löwdin_charge_e": -0.45, "F–H": {"length_Å": 0.989, "ICOHP_eV": -8.31, "ICOBI": 0.56}}, {"atoms": "3 H, bonded to 1 O", "height_over_those_Å": -0.04, "Bader_charge_e": 0.65, "Löwdin_charge_e": 0.43, "H–O": {"length_Å": 0.976, "ICOHP_eV": -9.27, "ICOBI": 0.74}}, {"atoms": "3 H, bonded to 1 F", "height_over_those_Å": 0.03, "Bader_charge_e": 0.75, "Löwdin_charge_e": 0.47, "H–F": {"length_Å": 0.989, "ICOHP_eV": -8.31, "ICOBI": 0.56}}], "lowest_and_highest_added_atom_over_the_starting_top_Å": [-2.63, 2.84], "mean_distance_to_the_nearest_like_added_atom_Å": {"F": 3.4, "H": 1.89}, "the_surface's_atoms": [{"atoms": "1 lifted O, bonded to 1 H of the added atoms", "rise_Å": 2.54, "Bader_charge_e": [-1.68, -1.5], "change_of_Löwdin_charge_e": 0.07, "back_bonds_an_atom": {"before": 2.0, "kept": 1.0, "broken": 1.0}, "kept_back_bonds": {"to": "Si", "length_Å": [1.611, 1.602], "ICOHP_eV": [-9.05, -9.54], "ICOBI": [0.76, 0.829]}}, {"atoms": "1 lifted O, bonded to 2 H of the added atoms", "rise_Å": 3.38, "Bader_charge_e": [-1.68, -1.21], "change_of_Löwdin_charge_e": 0.19, "back_bonds_an_atom": {"before": 2.0, "kept": 0.0, "broken": 2.0}}, {"atoms": "3 Si, bonded to 1 F of the added atoms", "rise_Å": 0.26, "Bader_charge_e": [3.37, 3.38], "change_of_Löwdin_charge_e": 0.06, "back_bonds_an_atom": {"before": 3.3, "kept": 2.3, "broken": 1.0}, "kept_back_bonds": {"to": "O", "length_Å": [1.612, 1.603], "ICOHP_eV": [-9.14, -9.27], "ICOBI": [0.758, 0.772]}}], "broken_back_bonds_in_the_cell": 3, "held_by_hydrogen_bonds_alone": {"H₂O": 1, "HF": 3}}, "levels_eV": {"about": "The edges are the highest filled and lowest empty levels on the mesh, from the vacuum over the top face. The whole slab's are often states of its untreated back, so the upper half's take only levels with a third or more of their weight above about the starting slab's middle, and can jump by 1 eV or more as a level crosses that share. They are a thin slab's, which may be surface states, and aren't the bulk's ionisation energy or electron affinity.", "edges": {"r²SCAN+rVV10": {"before": {"whole_slab": [-9.33, -2.79], "upper_half": [-9.57, -2.05]}, "after": {"whole_slab": [-9.39, -2.85], "upper_half": [-9.45, -2.14]}}, "HSE06": {"before": {"whole_slab": [-10.29, -2.57], "upper_half": [-10.51, -1.88]}, "after": {"whole_slab": [-10.36, -2.63], "upper_half": [-10.48, -1.96]}}}, "rise_of_the_vacuum_level_over_the_held_atoms'_potential": {"r²SCAN+rVV10": 0.06, "RPBE": 0.07, "rev-vdW-DF2": 0.06, "HSE06": 0.06}}, "other_structures": {"others_that_r²SCAN+rVV10_relaxed_to_within_0.01_to_0.2_eV_a_cell": 7, "some_with_other_sites_or_bonds (which needn't be the next lowest)": [{"r²SCAN+rVV10_energy_above_this_one_eV_a_cell": 0.05, "added_atoms": "4 F bonded to 1 Si; 4 H bonded to 1 O; 2 F bonded to 1 H; 2 H bonded to 1 F. Broken bonds of the surface's own: 4. New ones: 1."}, {"r²SCAN+rVV10_energy_above_this_one_eV_a_cell": 0.05, "added_atoms": "4 F bonded to 1 Si; 4 H bonded to 1 O; 2 F bonded to 1 H; 2 H bonded to 1 F. Broken bonds of the surface's own: 4."}, {"r²SCAN+rVV10_energy_above_this_one_eV_a_cell": 0.94, "added_atoms": "6 F bonded to 1 H; 6 H bonded to 1 F. Broken bonds of the surface's own: 0."}]}, "structure": {"about": "Relaxed in r²SCAN+rVV10, in Cartesian Å, and without its 63 deepest atoms.", "cell": [[12.878, 0.0, 0.0], [-6.439, 11.153, 0.0], [0.0, 0.0, 29.0]], "added": ["F 1.37 10.34 14.37", "H 7.35 0.51 14.15", "F 7.06 1.43 13.98", "H 1.93 9.99 13.61", "H 7.87 2.18 13.03", "H 3.36 8.98 12.54", "F 8.40 2.63 12.34", "F 7.10 7.83 12.24", "H 3.08 10.45 12.10", "H 9.62 1.65 11.84", "F 4.10 6.90 8.99", "F 9.61 0.57 8.91"], "others": ["O 2.66 9.64 12.48", "F -0.22 1.59 12.18", "O 10.19 0.87 11.64", "F 4.68 7.76 11.55", "F 9.29 6.04 11.53", "F 0.99 4.50 11.53", "F -4.47 10.85 11.52", "F 5.53 2.93 11.49", "F -0.04 9.34 11.47", "Si 11.71 0.89 11.14", "Si 6.13 7.33 11.12", "F 5.64 10.51 11.06", "F 6.16 5.77 11.04", "F 1.30 7.33 10.71", "F 6.75 0.86 10.67", "F 10.51 4.01 10.65", "F 2.22 2.46 10.65", "F -3.33 8.78 10.60", "Si 0.69 8.70 10.25", "Si 1.63 3.86 10.25", "Si -2.95 5.41 10.25", "Si 6.20 2.27 10.24", "Si -3.87 10.21 10.22", "O 6.55 7.93 9.70", "O -0.86 1.53 9.70", "O 2.82 4.78 9.70", "O -1.76 6.33 9.69", "O 1.88 9.62 9.68", "O 7.41 3.15 9.67", "O -2.67 11.09 9.66", "O 0.50 3.68 9.10", "O 8.80 5.27 9.10", "O -5.01 10.09 9.08", "O -0.39 8.46 9.07", "O 5.10 2.10 9.07", "Si -0.49 2.54 8.52", "Si 6.88 8.94 8.50", "Si -1.39 7.34 8.49", "Si 7.81 4.16 8.48", "Si 4.11 0.97 8.47", "Si 3.17 5.75 8.46", "Si 2.23 10.55 8.43", "O 5.55 9.61 7.90", "O -1.79 3.25 7.89", "O 2.79 1.68 7.88", "O -2.71 8.04 7.88", "O 6.50 4.87 7.87", "O 1.86 6.44 7.86", "O 7.35 0.08 7.83", "O 0.24 1.73 7.32", "O 7.61 8.12 7.32", "O 3.94 4.93 7.31", "O 8.54 3.34 7.30", "O 3.00 9.71 7.29", "O -0.69 6.52 7.28", "O 4.81 0.17 7.25", "Si 4.48 9.44 6.70", "Si 1.70 1.48 6.70", "Si -3.80 7.85 6.70", "Si 10.01 3.07 6.70", "Si 5.41 4.67 6.69", "Si 0.77 6.25 6.67", "Si -0.17 11.04 6.65", "O 5.46 3.17 6.09", "O 4.53 7.95 6.09", "O 9.13 6.36 6.08", "O -4.67 11.14 6.08", "O 10.05 1.58 6.08", "O 0.84 4.76 6.08", "O -0.10 9.53 6.08"]}, "run_times": ["r²SCAN+rVV10 relaxation of the starting surface in our DFT code, with other functionals' single points (133 atoms): 378 s on 16 vCPUs (AMD EPYC).", "r²SCAN+rVV10 relaxations of a gas in our DFT code, with other functionals' single points, 3 runs (2 to 5 atoms): 69 to 1,851 s each on 8 vCPUs (AMD EPYC).", "relaxations with the treatment undone, on the learned potential PET-MAD-S (1.6): 25 s on 16 vCPUs (AMD EPYC 9755).", "HSE06 single points in our DFT code, from r²SCAN+rVV10's states (133 atoms): 1,009 s on 32 vCPUs (AMD EPYC 9755).", "basin hopping on the learned potentials PET-MAD-XS and PET-MAD-S (1.6), 4 runs (145 atoms): 4,068 to 5,353 s each on 16 vCPUs (AMD EPYC, Intel Xeon).", "random changes to structures, with no calculation, 2 runs: 11 to 12 s each on 4 vCPUs (AMD EPYC, Intel Xeon).", "relaxations with a learned potential, and not DFT, 3 runs (145 atoms): 6 to 78 s each on one shared H100.", "r²SCAN+rVV10 relaxations of a coverage's candidates in our DFT code, with other functionals' single points, 2 runs (145 atoms): 1,602 to 5,222 s each on 16 vCPUs (AMD EPYC, Intel Xeon).", "r²SCAN+rVV10 relaxations of the surfaces that products leave behind, in our DFT code, with other functionals' single points (142 atoms): 2,883 s on 16 vCPUs (Intel Xeon).", "HSE06 single points in our DFT code, from r²SCAN+rVV10's states (145 atoms): 87 s on one H100."]}